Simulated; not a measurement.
{"formula": "Au4Zn3Al", "space_group": "I4/mmm", "property": "plasma frequency and Fermi velocity", "method": {"name": "r²SCAN", "program": "The DFT code and BoltzTraP2 26.3.1", "known_error": "In our tests on 28 metals, its plasma frequencies missed the measured ones by 13% in the median and were mostly too high, most of all in the magnets Fe and FeSn, at 1.7 and 2.6 times the measured."}, "notes": ["BoltzTraP2 interpolated the bands from 957 irreducible k-points. The sums over the Fermi surface are at 300 K, without spin–orbit coupling. The plasma frequency is Drude's, unscreened. All electrons are taken to have one mean free path λ, which isn't calculated. Correlations that make electrons heavier are left out."], "structure": {"cell": {"a": 4.493, "c": 12.437}, "sites": [["Au", "8g", 0, 0.5, 0.1238], ["Zn", "2a", 0, 0, 0], ["Zn", "4e", 0, 0, 0.2496], ["Al", "2b", 0, 0, 0.5]], "relaxed_in": "r²SCAN", "starting_structure": "a calculated one from the Alexandria database"}, "values": {"plasma_frequency_eV": 8.65, "rms_fermi_velocity_1e5_m_per_s": 14.3, "resistivity_times_mean_free_path_1e-16_ohm_m2": 9.64, "lowest_plasma_frequency_eV": 8.28, "highest_plasma_frequency_eV": 8.82, "resistivity_times_mean_free_path_along_best_axis_1e-16_ohm_m2": 9.29, "resistivity_times_mean_free_path_along_worst_axis_1e-16_ohm_m2": 10.4}, "ground_state": {"method": "r²SCAN", "program": "dft", "energy_above_hull_meV_per_atom": 30, "magnetic_order": "none"}, "notes_on_the_results": {"notes": ["The plasma frequency is 8.82 eV in the ab plane and 8.28 along c, with a root mean square of 8.65. On their own k-mesh, these sums have 0.22 states per eV and atom at the Fermi level.", "The resistivity times λ is 9.29 × 10⁻¹⁶ Ω m² in the ab plane and 10.4 along c, with a harmonic mean of 9.64."]}, "run_times": {"this_property": ["r²SCAN single point with band energies, 2 runs (8 atoms, 400 k-points): 18 s (bands at 65 k-points) and 20 s (bands at 161 k-points) on 4 vCPUs.", "r²SCAN single point with band energies, 5 runs (8 atoms, 400 k-points): from 8 s (bands at 387 k-points) to 16 s (bands at 320 k-points) on 16 vCPUs (AMD EPYC), summing to 67 s.", "BoltzTraP2, band interpolation and Boltzmann transport, 4 runs (8 atoms, 6 bands): from 12 s (65 irreducible k-points) to 16 s (957 irreducible k-points) on 4 vCPUs (AMD EPYC), summing to 52 s.", "Together these used 24 vCPU-minutes."]}}